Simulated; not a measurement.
{"material": "amorphous SiO₂/largely crystalline HfO₂ with an oxide layer of 50% Ge and 50% In", "family": "dipole layers between amorphous silica and largely crystalline hafnia", "design": {"dopant": "In", "codopant": "Ge", "share": 50}, "added_cations_1e14_per_cm2": {"Ge": 3.63, "In": 3.63}, "method": "Learned potentials made this structure. NEP89 quenched the two films, and PET-MAD relaxed them, and then, with every mass set to 25 u, melted the middle of the stack at 5000 K, held it at 3200 K for 4.5 ps, cooled it to 1400 K in 9 ps and then to 100 K, and relaxed it. r²SCAN at 500 eV (PAW, Γ point, dipole correction) then relaxed it for up to 12 steps, towards 0.12 eV/Å. Atoms tagged 0 stayed where the potentials put them, and those tagged 2 moved as one body. The undoped stacks' and crystalline oxides' values were calculated beforehand in the DFT code, with the same PAW files. A threshold shift is the vacuum step of a blank, which is the same stack with a layer of HfO₂, less this stack's.", "check_against_measurements": "This method missed its check: for six elements, differences between mean shifts were 0.32 V off, where 0.25 was allowed and predicting no change gives 0.44. That supports a large change's direction, and not its size. The other quantities are unchecked. No measured shift was compared for Ge. No measured shift was compared for In.", "limits": "There is no silicon channel, gate metal or fixed charge, and the layer was put at the interface by hand. The potentials have no explicit long-range electrostatics. PET-MAD's energies favour large dipoles more than r²SCAN's do, so it probably exaggerates differences between layers. The slab's free faces can set its gap. The melt's height is fixed by an assumed volume for each oxide, which the added thickness mostly repeats.", "note": "This is one small glass. Its step scatters from glass to glass by 0.6 to 1.2 V, depending on the layer, so only the mean of many is a prediction. A state's shares are as the DFT code divides it among the atoms, and another division would give other shares.", "zero_of_the_shifts": "The blank only adds HfO₂ to HfO₂, which should shift nothing, yet its vacuum step lies 0.26 ± 0.05 V from that of the stack with no layer, for an unknown cause. So the zero of these shifts is unsure by about that much, and those from the blank were mostly more negative than the measured ones. This layer's mean shift is negative from the blank and positive from the stack with no layer, so the calculation doesn't show which way it moves a threshold.", "threshold_shift_of_all_cells_V": {"mean": -0.031, "standard_error": 0.067, "cells": 126, "mean_from_the_stack_with_no_layer": 0.234}, "r2SCAN": {"vacuum_step_hafnia_less_silica_eV": -1.18, "slab_gap_eV": 3.003, "highest_filled_state_shares": {"Si": 0.0, "O": 0.95, "Hf": 0.04, "Ge": 0.0, "In": 0.0}, "lowest_empty_state_shares": {"Si": 0.02, "O": 0.54, "Hf": 0.04, "Ge": 0.12, "In": 0.28}, "threshold_shift_V": -0.087, "largest_force_left_eV_per_angstrom": 0.277, "dopants": {"Ge": {"effective_coordination_number": 3.96, "oxygen_bond_angstrom": 1.744, "share_of_its_oxygens_on_Si": 0.62, "share_of_its_oxygens_on_Hf": 0.15}, "In": {"effective_coordination_number": 4.43, "oxygen_bond_angstrom": 2.105, "share_of_its_oxygens_on_Si": 0.5, "share_of_its_oxygens_on_Hf": 0.44}}, "Si_O_Si_bridges": 40, "oxygens_on_one_Si": 16, "O_O_bonds": 0}, "structure_from_the_learned_potentials": {"cell_angstrom": [10.5, 10.5, 29.0], "elements": "Si O Si O O O O O O Si O O Si O O O Si O O O Si O O O Si O O O O O Si O Si Si Si Si Si Si O O O O O Si Si O O O Si O O Si O Si Si O O Si O Si O O O O Si O O O O O Si O O O O Hf O O O O Hf O O Hf O Hf Hf O O O O O Hf O Hf O Hf O Hf Hf Hf O Hf O Hf O Hf O Hf O O Hf O O Hf O Hf O O O O O O Hf Hf Hf Hf O O O O Hf O O O O O O O O O Hf O O Ge O O In O O O O O O In O Ge Ge O In Ge O O O In O", "tags": "1101011001111011100000001111101011110001110010010010100110011011100100011222211212221212111121121112121222112221121122111211122112222222111122121111111111111111111111", "positions_angstrom": [[7.565, 2.469, 14.586], [5.504, 5.872, 15.099], [9.562, 9.841, 6.542], [0.384, 8.179, 12.048], [8.583, 8.67, 5.934], [6.169, 3.841, 10.026], [5.878, 5.051, 12.357], [3.155, 3.699, 8.097], [9.185, 4.072, 5.838], [9.431, 3.761, 12.668], [1.352, 0.594, 11.909], [9.475, 10.238, 11.445], [7.761, 7.684, 9.714], [2.905, 9.26, 7.83], [3.017, 8.267, 10.245], [5.083, 2.059, 12.677], [2.459, 9.499, 9.397], [1.441, 1.63, 7.533], [7.373, 2.01, 6.017], [2.531, 6.176, 7.547], [7.741, 3.559, 6.468], [5.068, 5.57, 7.827], [2.299, 7.861, 5.607], [6.284, 1.317, 8.288], [10.306, 0.792, 12.346], [1.28, 2.767, 9.8], [9.345, 7.931, 9.908], [0.078, 4.785, 13.025], [7.459, 1.42, 13.342], [8.574, 0.166, 7.559], [6.167, 8.598, 11.976], [7.752, 3.458, 8.124], [3.592, 6.977, 11.032], [6.826, 2.541, 9.274], [5.651, 6.895, 16.314], [6.34, 1.161, 12.149], [7.122, 0.737, 7.032], [2.515, 6.272, 5.93], [0.587, 4.054, 7.553], [0.986, 9.449, 15.844], [6.272, 3.376, 14.804], [3.634, 5.743, 9.93], [2.121, 0.061, 5.629], [1.067, 1.28, 5.964], [7.843, 7.857, 14.591], [4.037, 5.784, 5.453], [10.129, 0.573, 5.63], [0.867, 9.533, 9.713], [3.575, 5.255, 8.382], [0.416, 9.106, 7.054], [6.214, 6.557, 17.832], [7.108, 8.424, 6.633], [8.519, 6.402, 14.663], [5.492, 5.781, 6.267], [1.964, 9.177, 6.504], [7.067, 8.774, 10.659], [5.0, 7.57, 11.596], [1.657, 3.068, 8.269], [7.347, 8.009, 8.193], [6.885, 4.879, 11.067], [7.274, 6.216, 10.244], [6.373, 9.893, 6.474], [2.835, 6.426, 12.316], [9.878, 2.324, 12.072], [10.286, 8.93, 10.79], [0.985, 2.749, 5.255], [1.237, 5.369, 5.382], [6.964, 1.616, 10.7], [6.233, 7.219, 6.001], [6.572, 4.59, 5.94], [0.334, 4.105, 5.952], [6.928, 7.96, 13.251], [0.415, 1.432, 16.288], [2.368, 8.214, 21.925], [0.605, 3.28, 23.74], [4.117, 7.1, 22.211], [5.863, 5.694, 21.726], [0.956, 4.122, 16.288], [4.091, 1.623, 20.099], [7.622, 0.474, 23.676], [5.844, 0.178, 19.629], [4.113, 3.284, 23.738], [0.612, 0.471, 23.682], [4.111, 1.849, 22.213], [4.18, 4.319, 20.029], [0.617, 7.097, 22.218], [9.475, 5.577, 19.458], [7.609, 3.283, 23.736], [5.882, 4.042, 18.045], [7.681, 9.59, 19.791], [9.15, 9.58, 17.693], [9.097, 4.27, 17.578], [9.36, 4.433, 23.313], [3.743, 3.97, 14.198], [5.946, 5.402, 19.591], [2.356, 0.437, 21.728], [9.383, 0.315, 19.618], [3.091, 0.472, 9.85], [7.565, 2.855, 18.324], [2.359, 4.432, 23.313], [2.318, 0.414, 19.587], [5.861, 2.965, 21.918], [0.651, 8.575, 17.696], [4.11, 5.724, 23.679], [0.607, 1.847, 22.211], [4.124, 8.532, 23.74], [7.659, 8.172, 18.346], [0.685, 4.341, 19.294], [5.862, 4.434, 23.307], [7.617, 8.533, 23.738], [5.868, 8.217, 21.916], [3.918, 8.309, 18.442], [0.606, 1.553, 20.091], [9.36, 5.693, 21.732], [2.336, 5.58, 19.597], [5.802, 1.569, 18.162], [9.37, 9.685, 23.309], [9.371, 8.215, 21.924], [3.131, 4.633, 17.831], [6.829, 7.974, 15.944], [7.618, 6.881, 19.968], [0.622, 8.53, 23.745], [2.83, 1.184, 14.484], [4.202, 2.964, 18.541], [0.536, 2.892, 17.82], [7.613, 1.849, 22.207], [5.87, 9.682, 23.308], [7.727, 4.335, 19.761], [4.032, 9.671, 19.948], [5.865, 0.44, 21.726], [7.608, 5.726, 23.685], [7.617, 7.1, 22.212], [4.114, 0.474, 23.681], [2.358, 2.961, 21.928], [9.366, 0.44, 21.721], [2.354, 5.689, 21.73], [2.39, 1.978, 18.172], [2.497, 9.622, 17.95], [4.12, 6.869, 19.9], [7.834, 1.78, 16.014], [0.611, 5.722, 23.69], [2.369, 9.682, 23.313], [7.571, 1.624, 20.043], [9.359, 2.967, 21.919], [3.516, 2.405, 13.384], [8.261, 4.275, 11.683], [8.776, 9.119, 14.724], [9.784, 5.152, 15.621], [2.729, 2.835, 11.91], [0.974, 6.593, 15.177], [9.498, 7.07, 18.016], [5.772, 10.15, 12.272], [5.788, 9.127, 18.192], [8.824, 3.469, 14.215], [0.996, 6.613, 13.09], [4.126, 7.385, 16.532], [2.161, 1.629, 10.78], [1.324, 0.515, 15.11], [9.339, 1.764, 18.22], [9.142, 0.186, 15.904], [5.387, 4.599, 13.95], [10.425, 0.584, 13.965], [0.611, 6.695, 20.167], [0.542, 9.588, 19.443], [2.449, 5.732, 16.267], [2.036, 7.05, 18.061]]}, "structure_after_r2SCAN": {"cell_angstrom": [10.5, 10.5, 29.0], "elements": "Si O Si O O O O O O Si O O Si O O O Si O O O Si O O O Si O O O O O Si O Si Si Si Si Si Si O O O O O Si Si O O O Si O O Si O Si Si O O Si O Si O O O O Si O O O O O Si O O O O Hf O O O O Hf O O Hf O Hf Hf O O O O O Hf O Hf O Hf O Hf Hf Hf O Hf O Hf O Hf O Hf O O Hf O O Hf O Hf O O O O O O Hf Hf Hf Hf O O O O Hf O O O O O O O O O Hf O O Ge O O In O O O O O O In O Ge Ge O In Ge O O O In O", "tags": "1101011001111011100000001111101011110001110010010010100110011011100100011222211212221212111121121112121222112221121122111211122112222222111122121111111111111111111111", "positions_angstrom": [[7.854, 2.592, 14.385], [5.953, 5.849, 14.83], [9.562, 9.841, 6.542], [0.459, 8.352, 11.995], [8.583, 8.67, 5.934], [6.137, 3.817, 9.954], [5.88, 5.106, 12.168], [3.155, 3.699, 8.097], [9.185, 4.072, 5.838], [9.567, 3.892, 12.408], [1.449, 0.651, 11.828], [9.532, 10.359, 11.336], [7.802, 7.72, 9.688], [2.905, 9.26, 7.83], [3.023, 8.293, 10.251], [5.333, 2.153, 12.563], [2.504, 9.521, 9.387], [1.441, 1.63, 7.533], [7.373, 2.01, 6.017], [2.531, 6.176, 7.547], [7.741, 3.559, 6.468], [5.068, 5.57, 7.827], [2.299, 7.861, 5.607], [6.284, 1.317, 8.288], [10.391, 0.907, 12.216], [1.311, 2.773, 9.798], [9.378, 7.991, 9.892], [0.236, 4.923, 12.458], [7.729, 1.499, 13.191], [8.574, 0.166, 7.559], [6.235, 8.63, 11.923], [7.752, 3.458, 8.124], [3.602, 7.009, 11.059], [6.853, 2.535, 9.239], [6.031, 6.94, 15.97], [6.556, 1.182, 12.081], [7.122, 0.737, 7.032], [2.515, 6.272, 5.93], [0.587, 4.054, 7.553], [1.417, 9.216, 15.24], [6.474, 3.351, 14.631], [3.643, 5.78, 9.932], [2.121, 0.061, 5.629], [1.067, 1.28, 5.964], [8.222, 7.972, 14.252], [4.037, 5.784, 5.453], [10.129, 0.573, 5.63], [0.907, 9.617, 9.644], [3.575, 5.255, 8.382], [0.416, 9.106, 7.054], [6.499, 6.533, 17.492], [7.108, 8.424, 6.633], [9.186, 6.672, 14.254], [5.492, 5.781, 6.267], [1.964, 9.177, 6.504], [7.064, 8.83, 10.569], [5.009, 7.653, 11.619], [1.657, 3.068, 8.269], [7.347, 8.009, 8.193], [6.908, 4.886, 10.917], [7.312, 6.238, 10.147], [6.373, 9.893, 6.474], [2.825, 6.524, 12.354], [9.983, 2.419, 11.889], [10.326, 9.03, 10.723], [0.985, 2.749, 5.255], [1.237, 5.369, 5.382], [7.125, 1.627, 10.619], [6.233, 7.219, 6.001], [6.572, 4.59, 5.94], [0.334, 4.105, 5.952], [7.137, 7.892, 13.052], [0.878, 1.084, 16.192], [2.761, 8.141, 21.491], [0.998, 3.207, 23.306], [4.51, 7.027, 21.778], [6.255, 5.62, 21.292], [1.187, 3.936, 15.889], [4.492, 1.546, 19.674], [8.014, 0.4, 23.243], [6.233, 0.104, 19.208], [4.506, 3.211, 23.304], [1.004, 0.398, 23.249], [4.504, 1.776, 21.779], [4.54, 4.245, 19.609], [1.01, 7.024, 21.784], [9.849, 5.474, 19.099], [8.002, 3.21, 23.302], [6.277, 3.985, 17.655], [8.097, 9.509, 19.374], [9.579, 9.411, 17.261], [9.435, 4.177, 17.304], [9.752, 4.36, 22.879], [3.95, 3.977, 14.107], [6.307, 5.327, 19.197], [2.748, 0.364, 21.294], [9.809, 0.167, 19.21], [3.196, 0.478, 9.798], [7.917, 2.776, 17.985], [2.752, 4.359, 22.879], [2.71, 0.321, 19.127], [6.254, 2.892, 21.484], [1.121, 8.448, 17.152], [4.502, 5.651, 23.245], [1.0, 1.774, 21.777], [4.516, 8.459, 23.306], [8.05, 8.088, 17.934], [1.089, 4.263, 18.883], [6.255, 4.361, 22.873], [8.009, 8.46, 23.304], [6.26, 8.144, 21.482], [4.305, 8.23, 17.999], [0.999, 1.48, 19.634], [9.753, 5.62, 21.298], [2.726, 5.526, 19.158], [6.179, 1.493, 17.748], [9.763, 9.612, 22.875], [9.763, 8.142, 21.49], [3.546, 4.574, 17.386], [7.362, 7.865, 15.688], [8.05, 6.804, 19.542], [1.014, 8.456, 23.311], [3.121, 1.146, 14.265], [4.596, 2.891, 18.129], [0.907, 2.744, 17.492], [8.005, 1.776, 21.773], [6.263, 9.609, 22.874], [8.075, 4.255, 19.435], [4.399, 9.603, 19.488], [6.257, 0.367, 21.292], [8.001, 5.652, 23.251], [8.01, 7.027, 21.778], [4.506, 0.4, 23.247], [2.751, 2.888, 21.494], [9.758, 0.366, 21.288], [2.746, 5.616, 21.296], [2.801, 1.929, 17.769], [2.886, 9.558, 17.452], [4.506, 6.804, 19.497], [8.188, 1.917, 15.797], [1.004, 5.649, 23.256], [2.761, 9.609, 22.879], [7.939, 1.525, 19.645], [9.752, 2.894, 21.486], [3.741, 2.41, 13.224], [8.261, 4.261, 11.531], [8.894, 9.386, 14.302], [10.037, 5.351, 15.654], [2.948, 2.857, 11.771], [1.259, 6.577, 15.137], [9.875, 6.854, 17.493], [5.959, 10.194, 12.315], [6.208, 9.072, 17.802], [9.022, 3.686, 13.998], [0.916, 6.752, 13.057], [4.578, 7.571, 16.047], [2.282, 1.657, 10.701], [1.624, 0.376, 14.779], [9.678, 1.64, 17.842], [9.404, 0.256, 15.681], [5.611, 4.572, 13.765], [10.611, 0.802, 13.844], [0.982, 6.628, 19.722], [0.967, 9.493, 18.964], [2.771, 5.371, 15.728], [2.492, 6.979, 17.645]]}, "run_times": ["melt and quench of 2 cells with the learned potential PET-MAD, 64 runs (166 atoms): 2,093 to 8,731 s each on 4 vCPUs (AMD EPYC, Intel Xeon).", "r²SCAN relaxation, 128 runs (166 atoms): 123 to 1,197 s each on 16 vCPUs (AMD EPYC, Intel Xeon).", "HSE06 single point, 4 runs (166 atoms): 577 to 977 s each on 16 vCPUs (AMD EPYC, Intel Xeon)."]}